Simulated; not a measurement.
{"formula": "CoAuSb2", "space_group": "P-3m1", "property": "Mössbauer parameters", "of": {"nucleus": "197Au"}, "method": {"name": "r²SCAN", "program": "dft", "known_error": "Those of linear gold(I) were 11 to 38% too small, and those of square-planar gold(III) up to 1.9 mm/s off, most of all where the measured one is near zero. These runs use the DFT code's usual PAW data, as the ground state did."}, "notes": ["The hyperfine field rests on the calculated magnetic order, leaves out its orbital and dipolar parts, which can be as large, and isn't given as a value. It has hardly been tested at this nucleus, and may be several times off.", "Spin–orbit coupling is left out, which can move the gradients at and beside Au and Sb. In our tests it moved some heavy elements' by next to nothing, and Bi's in Bi₂Se₃ by over half.", "The gradients are those of the magnetic state, whose order, uneven filling of the orbitals or slight distortion can give a site a gradient or an asymmetry that the structure's symmetry forbids.", "The remaining notes are on the crystal's structure and ground state.", "r²SCAN puts the magnetic metals Cr, Fe and Co too low in energy beside many of their compounds, so one that has been made can seem unstable, most of all where that element is among its competing phases.", "r²SCAN can give a metal moments that are too large, or that the real one lacks, and can choose the wrong order."], "caution": "The crystal's structure or ground state is in some doubt; see the notes after the results.", "structure": {"cell": {"a": 4.12, "c": 5.422}, "sites": [["Co", "1a", 0, 0, 0], ["Au", "1b", 0, 0, 0.5], ["Sb", "2d", "1/3", "2/3", 0.1985]], "relaxed_in": "r²SCAN", "starting_structure": "a calculated one, made by putting other elements into a structure from the Materials Project or the Crystallography Open Database and relaxing it with the learned potential PET-OMat"}, "values": {"sites": {"Au": {"isomer_shift_mm_per_s": null, "quadrupole_splitting_mm_per_s": -1.99, "Vzz_1e21_V_per_m2": -18.8, "asymmetry": 0, "Vzz_axis": "along c (towards a neighbouring Co)", "contact_hyperfine_field_T": null}}}, "ground_state": {"method": "r²SCAN", "program": "dft", "energy_above_hull_meV_per_atom": 89, "magnetic_order": "ferromagnetic", "kind_of_order_is_decided_in_this_method": false}, "notes_on_the_results": {"notes": ["The parameters are for atoms at rest. Velocities are for the γ ray of 77.3 keV. The splitting has the sign of eQVzz, for the ground level's tabulated quadrupole moment Q of +547 mb (Stone, IAEA, INDC(NDS)-0833, 2021).", "At Au the isomer shift comes out as +1.82 mm/s.", "At Au the calculation gives a contact hyperfine field of −24.9 T, counted as positive along the crystal's net spin moment.", "By Löwdin's projections in the DFT code, Au's d orbitals hold 9.64 electrons, and dxy + dx²−y² − (dxz + dyz)/2 − dz² is +0.03, with z along the axis of Vzz. These counts move charge from anions to cations, so they compare only between sites with like neighbours, and to about 0.03 electron. A positive imbalance makes Vzz more positive, but uneven p orbitals, which aren't counted, often outweigh it.", "The isomer shift is against a source in Pt, from the density at the nucleus by a straight line that is fitted to the measured shifts of 12 sites. It misses those by nearly a fifth of their range, so the shift isn't given as a value.", "The remaining notes are on the crystal's structure and ground state.", "The magnetic order is undecided, since the lowest states are too close to rank with confidence."]}, "run_times": {"this_property": ["r²SCAN single point with electric field gradients (4 atoms, 13,122 k-points, spin-polarised): 1.8 min on 16 vCPUs (Intel Xeon).", "r²SCAN single point with electric field gradients on a coarser k-mesh as a check (4 atoms, 6,000 k-points, spin-polarised): 62 s on 16 vCPUs (Intel Xeon).", "r²SCAN single point (4 atoms, 3,600 k-points, spin-polarised): 29 s on 16 vCPUs (AMD EPYC).", "Together these used 53 vCPU-minutes."]}}